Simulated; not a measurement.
{"molecule": "TaFCl2", "what": "The cross section and rate for the ionisation of dichlorofluorotantalum by electrons, with its polarisability, in the gas", "formula": "Cl2FTa", "about": "Each species is calculated as one molecule in vacuum, in its lowest form found. Molecules are chosen to fill series, and some have never been made.", "series": ["The ions of MFCl2, in the gas", "The ions of TaCl2X, in the gas", "The ions of TaFₙCl2, in the gas", "The ions of TaF₃₋ₙClₙ, in the gas", "The ions of TaFClₙ, in the gas"], "method": {"structure": "The lowest form found of the neutral, a singlet, from starts that the learned potential OrbMol-v2 proposed. It was relaxed in ωB97X-D3(BJ), in PySCF.", "cross_section": "The binary-encounter-Bethe (BEB) model of Kim and Rudd (Phys. Rev. A 50, 3954), a formula with no fitted constant, on the binding and kinetic energies of Hartree–Fock orbitals from PySCF 2.15.1. Those are in def2-TZVP. The level with the largest share (93%) of the orbital that ωB97X-D3(BJ)'s ion lacks is moved to ωB97M-V's vertical ionisation energy, as is any that lies above that, and the others keep Hartree–Fock's energies, which are often too deep. The rates depend strongly on those levels, so they're rougher than the peak. It's the total over all the ions that a collision gives, but leaves out excitation followed by autoionisation. Orbitals of like energies are listed together. Atoms beyond Ne have that basis uncontracted, and SBKJC core potentials, after Huo and Kim (Chem. Phys. Lett. 319, 576). Ionisation from those cores is left out.", "on_G₀W₀'s_levels": "The same sum, on ωB97X-D3(BJ)'s orbitals in that basis, with their binding energies from PySCF's G₀W₀ (density-fitted, by analytic continuation), and with no level moved. Each estimates a band of the photoelectron spectrum, without spin–orbit coupling, though beyond about 20 eV a real band often breaks up into satellites. Levels that DFT puts deeper than 40 eV only keep DFT's energies, and are marked so. A level's make-up is Löwdin's, in the free atoms' orbitals. Each spin has levels of its own, which only roughly stand for the ion's multiplets.", "dipole_and_polarisability": "ωB97M-V without its VV10 term, in PySCF, with all electrons in x2c-TZVPPall and diffuse functions. The polarisability is the electronic part alone, from the dipole in small static fields."}, "checks_against_measurements": ["On 1 measured peak cross section of a transition metal's compound, BEB on Hartree–Fock's levels is off by 0.30 Å² (2.0%), but that is too few to judge. BEB on G₀W₀'s levels is off by 9.7%.", "The rates, and the cross sections away from the peak, aren't checked.", "On 23 measured first photoelectron bands of transition metals' compounds (mostly closed shells), G₀W₀ is off by a mean of 0.25 eV (2.6%) and at most 0.7 eV, which passes the limit of 5% that was set beforehand. Their deeper levels aren't checked.", "On 16 measured polarisabilities (of hydrides, halides, three metallocenes and OsO4), ωB97M-V is off by a mean of 0.31 Å³ (3.6%), which passes the limit of 6% that was set beforehand, as do its trends. It had no case like this one, so this counts as unchecked."], "doubts": ["Some of these results are doubtful; see the notes after them."], "vertical_ionisation_energy_eV": {"ωB97M-V": 7.99, "PBE0-D3(BJ)": 7.83, "r²SCAN-D4": 7.77, "B2GP-PLYP-D3(BJ)": 7.8, "CCSD(T)": 7.87}, "Hartree–Fock_orbitals_[binding_eV,kinetic_eV,electrons]": [[9.1, 34.1, 2, "moved to the ionisation energy"], [13.2, 23.4, 2], [13.6, 22.8, 4], [13.7, 23.0, 2], [14.5, 28.8, 2], [15.2, 25.6, 2], [18.4, 79.1, 4], [19.2, 82.2, 2], [29.8, 16.0, 4], [42.5, 105.1, 2], [51.0, 46.3, 4], [52.0, 48.2, 2], [89.9, 35.9, 2], [716.0, 1013.4, 2]], "BEB_cross_section_Å²": {"8 eV": 0.00239, "10 eV": 0.445, "12 eV": 0.86, "15 eV": 1.83, "20 eV": 4.4, "30 eV": 7.89, "50 eV": 10.7, "70 eV": 11.3, "100 eV": 11.0, "200 eV": 8.84, "500 eV": 5.25, "1000 eV": 3.2}, "its_peak": {"eV": 74, "Å²": 11.3}, "BEB_rate_coefficient_for_Maxwellian_electrons_m³_per_s": {"kT = 2 eV": {"value": 5e-16, "with_the_methods'_highest_and_lowest_ionisation_energies": [5e-16, 5.7e-16]}, "kT = 3 eV": {"value": 3.1e-15, "with_the_methods'_highest_and_lowest_ionisation_energies": [3.1e-15, 3.3e-15]}, "kT = 5 eV": {"value": 1.7e-14, "with_the_methods'_highest_and_lowest_ionisation_energies": [1.7e-14, 1.8e-14]}, "kT = 10 eV": {"value": 8.2e-14, "with_the_methods'_highest_and_lowest_ionisation_energies": [8.2e-14, 8.4e-14]}}, "on_G₀W₀'s_levels": {"G₀W₀_levels_[binding_eV,kinetic_eV,electrons,make-up]": [[7.7, 31.0, 2, "67% Ta 5d, 28% Ta 6s"], [12.7, 23.6, 4, "96% Cl 3p"], [13.1, 24.0, 4, "88% Cl 3p"], [13.7, 32.4, 2, "80% Cl 3p"], [14.5, 26.0, 2, "78% Cl 3p"], [16.2, 77.9, 4, "88% F 2p"], [17.0, 81.8, 2, "84% F 2p"], [25.4, 16.0, 4, "90% Cl 3s"], [36.6, 107.9, 2, "88% F 2s"], [46.4, 46.5, 4, "99% Ta 5p", "DFT's"], [47.4, 46.8, 2, "94% Ta 5p", "DFT's"], [81.1, 36.5, 2, "99% Ta 5s", "DFT's"], [674.7, 1012.9, 2, "100% F 1s", "DFT's"]], "BEB_cross_section_Å²": {"8 eV": 0.0846, "10 eV": 0.607, "12 eV": 1.07, "15 eV": 2.43, "20 eV": 5.37, "30 eV": 9.2, "50 eV": 12.1, "70 eV": 12.7, "100 eV": 12.3, "200 eV": 9.78, "500 eV": 5.77, "1000 eV": 3.51}, "its_peak": {"eV": 72, "Å²": 12.7}, "BEB_rate_coefficient_for_Maxwellian_electrons_m³_per_s": {"kT = 2 eV": 6.8e-16, "kT = 3 eV": 4e-15, "kT = 5 eV": 2.1e-14, "kT = 10 eV": 9.6e-14}, "agreement": "Its first level, at 7.66 eV, is 3% below ωB97M-V's vertical ionisation energy without its spin–orbit shift. Its peak is 12% above that on Hartree–Fock's levels, and its rate at kT = 3 eV is 29% above theirs."}, "in_ωB97M-V": {"dipole_moment_D": 0.16, "mean_polarisability_Å³": 11.0}, "atoms_in_ωB97X-D3(BJ)_Å": "Ta 0.000 0.000 0.000; F 0.437 -1.790 0.036; Cl -2.059 0.633 -0.678; Cl 1.526 1.545 0.623", "notes_on_the_results": {"doubts": ["The triplet of TaFCl2 lies too close to its singlet to be sure of its spin.", "In ωB97M-V, TaFCl2 is a mixture of spins (⟨S²⟩ is 0.29, against 0.00 for a pure singlet), and no energy is corrected for that."]}, "run_times": ["ωB97X-D3(BJ) relaxations of a neutral species, with its vibrations, and its single points in four functionals and with spin–orbit coupling, and its ions at that structure, its Hartree–Fock orbitals and its dipole in small fields, in PySCF (4 atoms): 894 s on 4 vCPUs (AMD EPYC).", "ωB97X-D3(BJ) single points of a neutral and its cation, with the neutral's Hartree–Fock orbitals and G0W0 levels, in PySCF (4 atoms): 53 s on 4 vCPUs (AMD EPYC)."]}